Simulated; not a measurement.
{"formula": "CdMn2Br6", "space_group": "P-31m", "property": "refractive index and optical absorption", "method": {"name": "r²SCAN+U+rVV10 by independent particles, moved to HSE06's gap, without excitons, local fields, phonons or spin–orbit coupling", "program": "dft", "known_error": "We have no test on magnets, and in our tests on 54 other crystals with direct gaps over 1.2 eV, it missed the refractive index measured below the gap by 3% on average."}, "notes": ["In a magnet one shift for all transitions is crude, and those within an ion's own shell, which colour many such crystals, are missing. Local fields would lower the index and the absorption most for light polarised perpendicular to its layers. In our tests on four layered semiconductors, that index less the one within the layers was 0.2 to 0.6 too high, so a large birefringence may be half the real one, and a small one many times too small or of the wrong sign.", "The onsets share the error of HSE06's gap. We have no test on such salts of divalent manganese, and in our tests on ten ionic halides without moments, to which it gave 4 to 6 eV, HSE06 was 1.1 to 2.6 eV narrower than the measured band gap.", "The remaining notes are on the crystal's structure and ground state.", "In our tests on five chlorides and bromides, the gap in r²SCAN with a U was up to 1.5 eV too narrow.", "r²SCAN+U+rVV10 can choose the wrong magnetic order, or give one to a crystal that really has none."], "values": {"refractive_index_at_long_wavelengths": 1.97, "electronic_permittivity": 3.87, "refractive_index_at_589_nm": 2.02, "refractive_index_at_589_nm_by_polarisation": {"across c": 2.03, "along c": 1.98}, "birefringence_at_long_wavelengths": 0.042, "birefringence_at_589_nm": 0.047, "abbe_number": 28, "onset_of_direct_absorption_at_1_per_μm_eV": 4.69, "onset_above_band_gap_eV": 0.64, "onset_of_direct_absorption_at_10_per_μm_eV": 5.04, "direct_absorption_at_589_nm_per_μm": 0, "efficiency_of_an_ideal_solar_cell_0.5_μm_thick_by_direct_absorption_percent": 0.0}, "structure": {"cell": {"a": 6.758, "c": 6.264}, "sites": [["Cd", "1a", 0, 0, 0], ["Mn", "2c", "1/3", "2/3", 0], ["Br", "6k", 0.3418, 0, 0.2449]], "relaxed_in": "r²SCAN+U+rVV10 (U = 1.7 eV on Mn)", "starting_structure": "a calculated one, made by putting other elements into a structure from the Materials Project or the Crystallography Open Database and relaxing it with the learned potential PET-OMat"}, "ground_state": {"method": "r²SCAN+U+rVV10", "program": "dft", "energy_above_hull_meV_per_atom": 2, "magnetic_order": "antiferromagnetic"}, "notes_on_the_results": {"notes": ["Every transition is moved up by 0.64 eV, which makes the least direct gap 4.05 eV, as in HSE06. That is also its band gap.", "The transition across r²SCAN+U+rVV10's least direct gap is forbidden or nearly so: its Kane energy 2|p|²/m is under 0.01 eV. The first transition at that point whose mean Kane energy is 1 eV or more lies 0.61 eV higher.", "Direct absorption that is under 1 per μm, but can still matter in a thick piece, begins at the least direct gap of 4.05 eV.", "Some polarisation reaches 1 per μm at 4.66 eV, and at 4.83 eV all of them do, a spread of 0.17 eV. By axis, it is first reached at 4.83 eV across c and 4.66 eV along c.", "Up to 11 eV, the mean ε₂, smoothed by 0.1 eV, has peaks of 4.3 at 6.5 eV, 5.7 at 7.6 eV and 5.3 at 8.8 eV."]}, "run_times": {"this_property": ["HSE06 single point with band energies (18 atoms, 12 k-points, bands at 4 k-points, spin-polarised): 1.7 min on 16 vCPUs (Intel Xeon).", "r²SCAN+U+rVV10 single point with independent-particle optics (18 atoms, 75 k-points, 201 bands, k·p interpolation between the k-points, spin-polarised): 78 s on 16 vCPUs (Intel Xeon).", "r²SCAN+U+rVV10 single point with independent-particle optics (18 atoms, 75 k-points, 1 k-point for the optics, 58 empty bands, spin-polarised): 28 s on 16 vCPUs (Intel Xeon).", "Together these used 55 vCPU-minutes."]}}